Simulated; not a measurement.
{"formula": "TaI2Cl2", "space_group": "Immm", "property": "point defect", "of": {"defect": "I vacancy", "site": ["I", "4j", 0.5, 0, 0.1936]}, "method": {"name": "DD-RSH-CAM supercell at one k-point, with the atoms held where r²SCAN+rVV10 left them after a search in PBEsol, and corrected for its size", "program": "VASP 6.6.1, with our DFT code for the band gap and the permittivities, and pydefect 0.10.1 for the correction", "known_error": "Seven anion vacancies' levels were 0.2 eV from measured ones on average."}, "notes": ["Charges from +3 to −1 were calculated, in a supercell of 50 atoms whose images lie 11.1 Å apart. There, at one mean-value k-point, away from Γ, VASP relaxed 16 defect structures with PBEsol, and then, with r²SCAN+rVV10, the best at each charge that the defect held. A relaxation stops, often at its first step in the second functional, once it is predicted to gain under 4 meV more in the first or 8 meV in the second, and that gain is counted. One that runs out of steps may have up to 50 meV left. The size correction (after Kumagai and Oba) uses a static permittivity of 5.5 to 11.0 by axis. Of two sites it is on the one that is lowest at a charge of +1, by 0.96 eV in PBEsol. Its other charges were started only there, and on another site its levels may differ.", "The remaining notes are on the crystal's structure and ground state.", "The gap of a halide in r²SCAN+rVV10 is typically 25 to 35% too narrow, by our tests."], "caution": "Some of these results are doubtful; see the notes after them.", "structure": {"cell": {"a": 7.503, "b": 8.182, "c": 9.816}, "sites": [["Ta", "4e", 0.208, 0, 0], ["I", "4i", 0, 0, 0.231], ["I", "4j", 0.5, 0, 0.1936], ["Cl", "8n", 0.23, 0.2826, 0]], "relaxed_in": "r²SCAN+rVV10", "starting_structure": "a calculated one from the Materials Project"}, "values": {"host_band_gap_eV": 2.63, "stable_charges": [2, 1, 0], "transition_levels": [{"charges": "+2/+1", "above_valence_band_eV": 0.44, "below_conduction_band_eV": 2.19}, {"charges": "+1/0", "above_valence_band_eV": 2.02, "below_conduction_band_eV": 0.61}]}, "ground_state": {"method": "r²SCAN+rVV10", "program": "our DFT code", "energy_above_hull_meV_per_atom": 0, "magnetic_order": "none"}, "notes_on_the_results": {"notes": ["VASP then ran DD-RSH-CAM on four of the defect's structures and on the perfect cell, with the atoms held. Those are the states that were stable in r²SCAN or might become so, and the hybrid hasn't tested any other charge. The valence-band top is the perfect cell's highest level, moved by r²SCAN's step from its k-point to the true top, and the gap of 2.6 eV is DD-RSH-CAM's by our DFT code. These values leave out spin–orbit coupling, which narrows the ground state's gap by 0.06 eV. DD-RSH-CAM's share of exact exchange falls from 100% at short range to 19% at long range, which is the inverse of the crystal's electronic permittivity, and is half way between at 0.4 Å. Where a band edge is made of d levels whose shell isn't full, DD-RSH-CAM's gap can be far too wide: by 1 to 3 eV in the monoxides from MnO to NiO (Liu et al., 2020, J. Phys.: Condens. Matter 32, 015502). In our tests it is 0.7 eV too wide in TiO₂, whose shell is empty, and in LiCoO₂, whose cobalt has no moment, it is 6.5 eV where HSE06 gives 4.2.", "As the Fermi level rises through the gap, the defect's charge goes from +2 to +1, then 0. (+2/+1) lies 0.44 eV above the valence-band top and 2.19 eV below the conduction-band bottom. (+1/0) lies 2.02 eV above the valence-band top and 0.61 eV below the conduction-band bottom. No negative state was found to be stable in the gap.", "Counting from the valence-band top, the study from r²SCAN+rVV10's energies, in HSE06's gap of 2.0 eV, has (+2/+1) at 0.17 eV; (+1/0) at 1.52 eV. That puts (+2/+1) 1.83 eV and (+1/0) 0.48 eV below HSE06's conduction-band bottom. Not all of that study's levels are settled.", "At a charge of +1, its 2 nearest Ta (at first 2.90 Å away) move about 0.2 Å outwards. At a charge of 0, with one unpaired electron and 85% of the atoms' spin on two Ta, its 2 nearest Ta (at first 2.90 Å away) move about 0.2 Å outwards. At a charge of +2, with one unpaired electron and 82% of the atoms' spin on two Ta, its 2 nearest Ta (at first 2.90 Å away) move about 0.15 Å outwards.", "At a charge of 0, DD-RSH-CAM leaves a force of 0.8 eV/Å, net of any in the perfect cell, on an atom, so that state might gain up to some tenths of an eV by relaxing.", "In the study in r²SCAN, the last hole at a charge of +2 is bound hardly more deeply, if at all, than one that traps itself in the perfect crystal, which gains 0.31 eV with its self-interaction avoided. So it may belong or pass to the host, and that charge may not be stable."]}, "run_times": {"this_property": ["Our DFT code, r²SCAN DFPT permittivity and Born charges with their ground state (10 atoms, 96 k-points, further k-points of its own for the field's response): 16 s on 16 vCPUs (Intel Xeon).", "Our DFT code, RPA@r²SCAN dielectric matrix at one q-point with its ground state (10 atoms, 2 k-points, 1,257 empty bands, 150 eV screening cutoff): 25 s on 16 vCPUs (Intel Xeon).", "Our DFT code, DD-RSH-CAM single point (10 atoms, 4×4×4 k-mesh): 71 s on 16 vCPUs (Intel Xeon).", "Our DFT code, DD-RSH-CAM's screened stand-in single point with band energies (10 atoms, 4×4×4 k-mesh, bands at 2 k-points): 3.2 min on 16 vCPUs (Intel Xeon).", "Our DFT code, r²SCAN single point, 2 runs (10 atoms): 8 s (3×3×3 k-mesh) and 13 s (5×5×5 k-mesh) on 4 vCPUs (AMD EPYC).", "Our DFT code, r²SCAN single point with band energies, 2 runs (10 atoms, 3×3×3 k-mesh): 11 s (bands at 24 k-points) and 18 s (bands at 55 k-points) on 4 vCPUs (AMD EPYC).", "Our DFT code, HSE06 single point with band energies (10 atoms, 4×4×4 k-mesh, bands at 2 k-points): 2.2 min on 16 vCPUs (Intel Xeon).", "Our DFT code, r²SCAN single point with band energies (10 atoms, 4×4×4 k-mesh, bands at 4 k-points): 17 s on 4 vCPUs (Intel Xeon).", "Our DFT code, r²SCAN DFPT Γ-point phonons, permittivity and Born charges with their ground state (10 atoms, 96 k-points, further k-points of its own for the field's response): 70 s on 16 vCPUs (Intel Xeon).", "pydefect, finite-size charge corrections, 20 runs: 2 to 3 s each on 4 vCPUs (AMD EPYC), summing to 48 s.", "Its runs, timed or not, include those on the perfect crystal, and the semilocal search for the defect's structures."]}}